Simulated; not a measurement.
{"formula": "Sr2PtAu3Al4", "space_group": "P-4m2", "property": "orbital make-up of the electronic states", "method": {"name": "r²SCAN, with Löwdin's projections of the states", "program": "our DFT code", "known_error": "In our tests on 61 crystals, our DFT code and VASP agreed within 0.05 eV on a centre and 1 point on a share nine times in ten, but another choice of orbitals often changes a share by 10 to 60% of itself, and typically moves a centre by 0.1 eV, or by 0.3 for an early metal's d and 0.7 for a metal's p."}, "notes": ["Our DFT code projects the states on free atoms' orbitals, made orthogonal by Löwdin's method, and our own script averages over energy, so counts and shares are approximate.", "A shell's centre is the mean energy of the middle 80% of its filled states, over all its element's atoms, and its marks are the means around their 10% and 90% points. Its count includes its share of the bonds, so a formally empty shell has one too.", "Energies are from the Fermi level, and states are counted down to −12 eV, or −17 for Al 3p. A shell may have gaps between its marks, so its centre is a mean and needn't be a level. Weight in a distant band can pull a mark far out, and the centre too.", "Densities of states are of both spins, and are converged to about 5%, except beside narrow peaks and in dips. Those at the Fermi level are averaged over about 0.1 eV, so beside a steep edge they take in its tail.", "The rest of the states lies in shells that aren't named, such as most elements' outer s, or in no orbital, as between the atoms. Most metals' empty p shells aren't projected on, so their neighbours' counts and shares take in part of that weight.", "The empty d shell of Sr is projected on for the shares, and not for the counts.", "The d shell of Sr is wide enough to take in part of the neighbours' states, so its weight at the Fermi level can be too high.", "These states are calculated without spin–orbit coupling, which would split Au 5d and Pt 5d."], "values": {"filled_shells": {"Pt 5d": {"electrons_per_atom": 9.2, "centre_eV": -3.51, "lower_mark_eV": -5.1, "upper_mark_eV": -2.0}, "Au 5d": {"electrons_per_atom": 9.6, "centre_eV": -5.44, "lower_mark_eV": -6.3, "upper_mark_eV": -4.3}, "Al 3p": {"electrons_per_atom": 2.4, "centre_eV": -3.08, "lower_mark_eV": -6.7, "upper_mark_eV": -0.3}}, "states_at_the_fermi_level_per_eV_per_atom": 0.47, "mean_states_per_eV_per_atom_in_ranges_from_the_fermi_level": {"−1.5 to 0 eV": 0.43, "−0.3 to 0 eV": 0.47, "0 to 0.3 eV": 0.45, "0 to 1.5 eV": 0.38}, "shares_at_the_fermi_level_percent": {"Al 3p": 47, "Sr 4d": 25, "Au 5d": 6, "Pt 5d": 6, "the rest": 16}, "states_at_the_fermi_level_per_eV_per_atom_of_its_element": {"Sr 4d": 0.58, "Pt 5d": 0.28, "Au 5d": 0.094, "Al 3p": 0.55}}, "structure": {"cell": {"a": 4.474, "c": 10.429}, "sites": [["Sr", "2g", 0, 0.5, 0.2454], ["Pt", "1a", 0, 0, 0], ["Au", "1b", 0.5, 0.5, 0], ["Au", "2g", 0, 0.5, 0.6321], ["Al", "1c", 0.5, 0.5, 0.5], ["Al", "1d", 0, 0, 0.5], ["Al", "2g", 0, 0.5, 0.8826]], "relaxed_in": "r²SCAN", "starting_structure": "a calculated one from the Alexandria database"}, "ground_state": {"method": "r²SCAN", "program": "our DFT code", "energy_above_hull_meV_per_atom": 38, "magnetic_order": "none"}, "notes_on_the_results": {"notes": ["Within 1.5 eV of the Fermi level the density of states, per eV and atom and averaged over about 0.1 eV, is highest (0.50) at −0.30 eV. Within 1.5 eV of the Fermi level it is lowest (0.31) at the upper end of that range."]}, "run_times": {"this_property": ["Our DFT code, r²SCAN single point with density of states, 2 runs (10 atoms, 256 k-points, 1,575-point k-mesh for the density of states): 24 to 25 s each on 16 vCPUs (AMD EPYC).", "Of these, the runs added for the analysis of the shells (methods run: r²SCAN) used 6.7 vCPU-minutes.", "Of these, the runs added for the analysis of the Fermi level (methods run: r²SCAN) used 6.4 vCPU-minutes.", "A calculation may also rest on runs that weren't added for it."]}}